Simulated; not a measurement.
{"formula": "Ti6ZnBi", "space_group": "Pm-3", "property": "surface energy and work function", "of": {"face": "(1 1 1)", "terminations": ["Zn, with 3 Ti at 0.77 Å beneath it as cut", "3 Ti, with Bi at 0.73 Å beneath it as cut"]}, "method": {"name": "r²SCAN on a slab", "program": "dft", "known_error": "In our r²SCAN tests on four faces of Fe and Ni, work functions were 0.25 to 1.0 eV too low, and Fe's mean surface energy matched measurement; other magnets' are untested."}, "notes": ["The slab was started in the crystal's magnetic order, and no other was tried at the face.", "The surface stress is rough: in our test on one face of a metal, it went from 0.8 to 1.9 N/m with the mesh and the thickness.", "The moments are sizes, for each element's outermost atoms, however deep those lie. Each is within a sphere whose radius is about 0.4 of its atom's shortest bond, so a change in that bond at the face changes the value by that alone.", "The slab's two sides differ, so its energy and stress are their means, and any pair of numbers is in the order of the terminations.", "The slab is bare and stoichiometric. A learned potential (PET-OMat) chose its cut and starting positions, from which r²SCAN relaxed it, with its middle held. A reconstruction may have been missed, and no other thickness was tried.", "The values leave out spin–orbit coupling.", "The remaining notes are on the crystal's structure and ground state.", "r²SCAN can give a metal moments that are too large, or that the real one lacks, and can choose the wrong order."], "caution": "Some of these results are doubtful; see the notes after them.", "values": {"mean_surface_energy_J_per_m2": 1.6, "work_function_eV": [3.71, 3.57], "mean_tensile_surface_stress_averaged_over_directions_N_per_m": 0.3, "outer_atoms_move_out_from_slab_middle_A": [{"Zn": -0.47}, {"Ti": -0.22}], "moment_within_spheres_of_topmost_atoms_μB": [{"Ti": {"least": 0.45, "greatest": 1.03}}, {"Ti": 0.75}], "their_moment_within_spheres_in_the_crystal_μB": [{"Ti": 0.52}, {"Ti": 0.52}]}, "structure": {"cell": {"a": 5.194}, "sites": [["Ti", "6f", 0.2401, 0, 0.5], ["Zn", "1a", 0, 0, 0], ["Bi", "1b", 0.5, 0.5, 0.5]], "relaxed_in": "r²SCAN", "starting_structure": "a calculated one from the Open Quantum Materials Database", "slab": {"atoms": 32, "thickness_A": 12.0, "surface_cell": {"a": 7.34, "b": 7.35, "gamma": 60.1}}}, "ground_state": {"method": "r²SCAN", "program": "dft", "energy_above_hull_meV_per_atom": 41, "magnetic_order": "antiferromagnetic", "kind_of_order_is_decided_in_this_method": false}, "notes_on_the_results": {"notes": ["Those differ slightly, which adds to the error of any difference between the runs, and can by itself fail a check.", "The cut breaks 32.1 Ti–Ti (2.70 to 3.21 Å), 12.8 Ti–Bi (2.91 to 2.95 Å) and 12.8 Ti–Zn (2.87 to 2.90 Å) bonds per nm², for the two new faces together.", "Another cut of this face gives 1.59 J/m².", "The remaining notes are on the crystal's structure and ground state.", "The magnetic order is undecided, since the lowest states are too close to rank with confidence.", "In its magnetic order, a distortion strains the crystal by up to 0.2% and shifts atoms by up to 0.03 Å, which is averaged out in the structure that is given."]}, "run_times": {"this_property": ["The learned potential PET-OMat, first guess at the structure, which DFT may not use (16 atoms): 10 s on 4 vCPUs (AMD EPYC).", "The learned potential PET-OMat, screening and relaxations of candidate slabs, 3 runs (at most 96 atoms): from 42 s (1 face) to 2.3 min (7 faces) on 16 vCPUs (AMD EPYC), summing to 4.9 min.", "r²SCAN relaxation in a fixed cell, 5 runs (spin-polarised, cell with vacuum): from 3.0 min (32 atoms, 25 k-points, 5 steps) to 21 min (64 atoms, 15 k-points, 5 steps) on 16 vCPUs (Intel Xeon), summing to 50 min.", "r²SCAN single point, 10 runs (spin-polarised): from 2.8 min (16 atoms, 832 k-points) to 35 min (64 atoms, 40 k-points, cell with vacuum) on 16 vCPUs, summing to 84 min.", "r²SCAN relaxation in a fixed cell, with its SCF unconverged (48 atoms, 20 k-points, spin-polarised, cell with vacuum): 69 min on 16 vCPUs (Intel Xeon).", "r²SCAN relaxation in a fixed cell, unfinished (48 atoms, 20 k-points, spin-polarised, cell with vacuum): 10 h on 32 vCPUs (Intel Xeon).", "r²SCAN relaxation in a fixed cell (48 atoms, 20 k-points, spin-polarised, cell with vacuum, 6 steps): 58 min on 16 vCPUs (Intel Xeon).", "Together these used 391 vCPU-hours.", "These runs were for 7 cuts of its faces together."]}}